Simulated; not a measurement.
{"formula": "C5H8O3S", "space_group": "P-1", "property": "band gap", "method": {"name": "HSE06, without phonons or spin–orbit coupling, but for the values that name the coupling", "program": "dft", "known_error": "In our tests on crystals of molecules or rare-gas atoms, HSE06's gap was 2 to 4.6 eV narrower than our G₀W₀'s and 3.8 narrower than one measured band gap, though 0.3 above one edge of absorption."}, "notes": ["HSE06's band edges were sought on its k-mesh, at points where the ground state's bands lie at or near their edges, and where its own levels pointed to a narrower gap. So a place that symmetry doesn't fix is usually taken from those bands, and is only rough.", "Coordinates of k are in the reciprocal axes of the conventional cell."], "values": {"band_gap_eV": 5.48, "gap_type": "indirect", "valence_top_at": "near k = (0.22, 0.09, −0.48)", "conduction_bottom_at": "near k = (0.16, −0.33, 0.48)", "least_direct_gap_eV": 5.55, "least_direct_gap_at": "near k = (0.02, −0.1, 0.24)", "band_gap_with_spin_orbit_eV": 5.48}, "structure": {"cell": {"a": 5.592, "b": 5.684, "c": 10.498, "alpha": 104.92, "beta": 91.83, "gamma": 107.51}, "sites": [["C", "2i", 0.081, 0.407, 0.1501], ["C", "2i", 0.1698, 0.9043, 0.6653], ["C", "2i", 0.2004, 0.756, 0.8725], ["C", "2i", 0.1948, 0.5093, 0.2953], ["C", "2i", 0.2514, 0.9776, 0.8131], ["H", "2i", 0.1018, 0.6348, 0.3555], ["H", "2i", 0.1002, 0.5746, 0.114], ["H", "2i", 0.1924, 0.2994, 0.0923], ["H", "2i", 0.2076, 0.0718, 0.6273], ["H", "2i", 0.268, 0.8291, 0.9782], ["H", "2i", 0.2575, 0.7671, 0.611], ["H", "2i", 0.3105, 0.6337, 0.826], ["H", "2i", 0.3971, 0.6103, 0.3058], ["O", "2i", 0.2292, 0.3506, 0.5104], ["O", "2i", 0.2851, 0.0801, 0.2935], ["O", "2i", 0.3462, 0.2014, 0.8756], ["S", "2i", 0.1617, 0.2537, 0.3674]], "relaxed_in": "r²SCAN+rVV10", "starting_structure": "a measured one from the Crystallography Open Database"}, "ground_state": {"method": "r²SCAN+rVV10", "program": "dft", "energy_above_hull_meV_per_atom": 195, "band_gap_eV": 4.1, "magnetic_order": "none"}, "notes_on_the_results": {"notes": ["Spin–orbit coupling doesn't change the gap in r²SCAN on this structure, and so is taken not to change HSE06's.", "The remaining notes are on the crystal's structure and ground state.", "Its volume ends 6% smaller than in the measured structure from which it began. The calculation leaves out thermal and zero-point expansion."]}, "run_times": {"this_property": ["HSE06 single point with band energies (34 atoms, 24 k-points, bands at 7 k-points): 21 s on 16 vCPUs (AMD EPYC).", "r²SCAN single point, 2 runs (34 atoms): 4 s (32 k-points) and 10 s (126 k-points) on 16 vCPUs (AMD EPYC).", "r²SCAN single point with band energies, 3 runs (34 atoms, 32 k-points): from 6 s (bands at 15 k-points) to 12 s (bands at 102 k-points) on 16 vCPUs (AMD EPYC), summing to 25 s.", "r²SCAN+SOC single point with band energies (34 atoms, 32 k-points, with a search for the band edges over many further k-points): 13 s on 16 vCPUs (AMD EPYC).", "Together these used 19 vCPU-minutes.", "Of these, the runs added for a study of the band edges with spin–orbit coupling (methods run: r²SCAN, r²SCAN+SOC) used 14 vCPU-minutes.", "A calculation may also rest on runs that weren't added for it."]}}